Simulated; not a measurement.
{"series": "Knocking Zn, kicked with any ligands of its own, off bare wurtzite ZnO(10-10), along the normal, after a modification (O replaced by 2 Cl)", "what_changes": "the coverage, and with it the site", "about": "These values are gathered from the members' own records, and the series may have further members that aren't given here. A pair of members is compared in the methods that have both. The methods disagree on it if two put it in opposite orders, each by more than any stated margin, and it's otherwise too close to tell if one is within that margin. Signs are counted likewise. A percentage is null where the mean size is within the margin. Agreement between methods doesn't show that they're right.", "quantities": [{"quantity": "the least kick that takes it off, in eV", "methods_and_checks": ["Molecular dynamics in r²SCAN in VASP, on few k-points, with each threshold found to within 3%. Where surfaces are compared, each has one site, chosen for its few bonds to the host, and beside a foreign atom if any is. It needn't be the easiest site. A group's atoms all get the same velocity, and the threshold for a recoil of just one of them could be quite different. A sample was searched again in other functionals. Three thresholds in r²SCAN were checked against electron-beam damage. A threshold's largest part is the energy to free an atom, which was checked by 24 elements' cohesive energies, without zero-point or spin–orbit terms. In r²SCAN those are a mean of 0.36 eV (6%) off, and the differences between elements 0.51 eV (25%), of which 94% have the right sign. The three thresholds meet the marks that were set beforehand, and those differences miss theirs, of 20%. Neither check has a surface of this sort, so it's unchecked."], "members": [{"member": "none: Zn from atom 112, with 3 bonds to O", "r²SCAN": 9.59}, {"member": "2 in the cell, or 1.5 per nm²: Zn from atom 101, with 4 bonds to Cl and O", "note": "ZnCl leaves. It probably has to squeeze past another atom. Its own record lists doubts.", "r²SCAN": 13.5}]}, {"quantity": "the frozen removal energy, in eV", "methods_and_checks": ["In VASP, on few k-points. The energy to take the kicked atoms far away with every atom frozen, theirs and the slab's, as single points on the r²SCAN structure. The slab and the free atoms are each neutral, and each the lowest that a few starting spins led to. The other methods start from r²SCAN's electronic states, and only rVV10 has long-range dispersion. Nothing relaxes, so it's more than a desorption energy. It can't be measured."], "members": [{"member": "none: Zn from atom 112, with 3 bonds to O", "r²SCAN": 6.45, "r²SCAN+rVV10": 6.67, "PBEsol": 6.28, "RPBE": 4.79, "HSE06": 6.75}, {"member": "2 in the cell, or 1.5 per nm²: Zn from atom 101, with 4 bonds to Cl and O", "note": "Its own record lists doubts.", "r²SCAN": 7.13, "r²SCAN+rVV10": 7.38, "PBEsol": 6.76, "RPBE": 5.22, "HSE06": 7.69}], "agreement": {"margin": 0.1, "all methods": {"on_each_member's_sign": {"agree": 2, "disagree": 0}, "on_each_pair's_order": {"agree": 1, "disagree": 0}}, "r²SCAN+rVV10 against r²SCAN": {"on_each_member's_sign": {"agree": 2, "disagree": 0}, "on_each_pair's_order": {"agree": 1, "disagree": 0}, "mean_difference": 0.235, "mean_absolute_difference_as_percent_of_the_mean_size": 3.5, "mean_absolute_difference_in_changes_between_members_as_percent_of_their_mean_size": 4.4}, "PBEsol against r²SCAN": {"on_each_member's_sign": {"agree": 2, "disagree": 0}, "on_each_pair's_order": {"agree": 1, "disagree": 0}, "mean_difference": -0.27, "mean_absolute_difference_as_percent_of_the_mean_size": 4.0, "mean_absolute_difference_in_changes_between_members_as_percent_of_their_mean_size": 29.4}, "RPBE against r²SCAN": {"on_each_member's_sign": {"agree": 2, "disagree": 0}, "on_each_pair's_order": {"agree": 1, "disagree": 0}, "mean_difference": -1.79, "mean_absolute_difference_as_percent_of_the_mean_size": 26.3, "mean_absolute_difference_in_changes_between_members_as_percent_of_their_mean_size": 36.8}, "HSE06 against r²SCAN": {"on_each_member's_sign": {"agree": 2, "disagree": 0}, "on_each_pair's_order": {"agree": 1, "disagree": 0}, "mean_difference": 0.43, "mean_absolute_difference_as_percent_of_the_mean_size": 6.3, "mean_absolute_difference_in_changes_between_members_as_percent_of_their_mean_size": 38.2}}}]}